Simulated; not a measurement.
{"formula": "SrSO4", "space_group": "Pnma", "property": "the elastic constants, and the bulk, shear and Young's moduli", "method": {"name": "small strains, starting from the crystal as relaxed in vdW-DF2", "program": "VASP 6.6.1", "run_in": "vdW-DF2", "as_run": ["VASP strained the relaxed crystal, in vdW-DF2."], "in_general": "The cell is strained slightly along each independent direction, its atoms are relaxed, and the elastic constants are read from the stresses, in the ground state's own method and magnetic order. The moduli are Hill's means for a dense polycrystal at 0 K. They say how a perfect crystal gives at first, and nothing of when it yields or breaks. Our DFT code, VASP or ABINIT gives the forces and stresses, and our own scripts fit the constants to them. Outside our DFT code they also relax the atoms, and they correct VASP's stress for its cutoff."}, "notes": ["VASP strained the relaxed crystal, in vdW-DF2."], "caution": "Some of these results are doubtful; see the notes after them.", "structure": {"cell": {"a": 8.496, "b": 5.495, "c": 7.017}, "sites": [["Sr", "4c", 0.1834, 0.25, 0.1578], ["S", "4c", 0.0617, 0.25, 0.6832], ["O", "4c", 0.1939, 0.25, 0.5408], ["O", "4c", 0.4042, 0.25, 0.9092], ["O", "8d", 0.0774, 0.0264, 0.8095]], "relaxed_in": "vdW-DF2", "starting_structure": "a measured one from the Crystallography Open Database"}, "values": {"bulk_modulus_in_GPa": null, "shear_modulus_in_GPa": null, "Young's_modulus_in_GPa": null}, "notes_on_the_results": {"notes": ["Stiffness: a strain of about 1% moves atoms by up to 0.22 Å, too far for the stresses to be taken as linear in it, so there are no reliable elastic constants. The crystal is very soft along that motion, or unstable. Atoms of the site O2 move furthest, one of them roughly along [02−1], under the strain ε₁ = +1%, ε₄ = +1.5% (x along a and y in the plane of a and b).", "A linear fit to the stresses all the same gives, in GPa, C₁₁ = 102, C₁₂ = 48.3, C₁₃ = 45.9, C₂₂ = 88.6, C₂₃ = 34.9, C₃₃ = 116, C₄₄ = 0.6, C₅₅ = 38.2, C₆₆ = 22.2 (atoms relaxed under strains of about 1%, x along a and y in the plane of a and b). Hill's mean of those gives a bulk modulus of 62.3 GPa and a shear modulus of 13.3 GPa. These numbers may be far off, and don't count as results."]}, "run_times": {"this_calculation": ["The learned potential PET-OMat, finite-difference Hessian to precondition DFT's relaxation, 6 runs (24 atoms): 10 to 12 s each on 4 vCPUs (AMD EPYC), summing to 66 s.", "VASP, vdW-DF2 relaxation in a fixed cell for the elastic constants, 6 runs (24 atoms, 60 k-points): from 7.2 min (4 steps) to 49 min (20 steps) on 32 vCPUs, summing to 1.8 h.", "Together these used 58 vCPU-hours."]}}